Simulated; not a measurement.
{"fragment": "SiHCl3", "formula": "SiHCl3", "covered_by": "(EtCp)*, 3 in the cell, or 1.9 a nm²", "abbreviations": {"EtCp": "ethylcyclopentadienyl, C7H9"}, "face": "NiSi(111)", "about": "Part of a network of reactions for the thermal atomic layer deposition of NiSi on itself. The slab was cut from the crystal at rev-vdW-DF2's lattice (a = 5.156, b = 3.364, c = 5.600 Å), and is 8.2 Å thick, with its lowest 57% of atoms held and Ni and Si outermost. In rev-vdW-DF2 it had the lowest surface energy, by only 1 to 3%, of 39 endings of 9 low-index faces that aren't polar, each in its smallest cell, at chemical potentials midway between those of the film's equilibria with its two neighbouring solids. In rev-vdW-DF2's tests of this slab with Cl, CO and an adatom, a finer k-mesh than the energies' moved an energy of adsorption by up to 0.01 eV (0.8%), a wider cell (where the site was the same) by 0.009 eV (0.7%), and more held layers by 0.03 eV (2.3%), where the percentages are of those energies' mean size.", "method": "Plane-wave PAW DFT in our DFT code. rev-vdW-DF2 made the structures and vibrations, from starts that learned potentials proposed, and r²SCAN+rVV10, optB88-vdW and RPBE are single points on those structures. optB88-vdW is close kin to rev-vdW-DF2, so their agreement shows little. RPBE has no dispersion, so it binds large fragments too weakly, to the slab and to each other. A star marks what is adsorbed. Energies are electronic, with no zero-point energy unless they say so. PET-MAD ran with D3 dispersion. The slab is Ni56Si64, with its lowest 68 atoms held, in a cell of 1.54 nm² by 27.5 Å, with a dipole correction. Its k-mesh is 2×2 shifted for structures and 3×3 shifted for energies, which are extrapolated from a Gaussian smearing of 0.2 eV. Each energy had a search for lower electronic states. rev-vdW-DF2's also tested for a magnet, and the other methods have spin only where it found one. In a bond or a structure the slab's atoms are marked (s) and the layer's (l), and z is from the slab's highest atom under the layer alone. Atoms count as bonded within 1.22 times the sum of their covalent radii plus 0.1 Å, and hollows of different stacking aren't told apart. Wavenumbers are with the slab held still, so by the reduced mass the stretch of a bond to one of its atoms is too low, by up to about half where that atom is much the lighter. The layer is held still too, so the stretch of a heavy atom's bond to one of its light atoms can be several times too low. The layer's copies are spectators, and whatever the equation names is added to them. Every structure has that same count, which stay whole on the slab but are arranged anew, and its energy is taken against the layer alone, as its own search arranged it, which needn't be the lowest way. What is added can squeeze the spectators into the rest of a small cell, which can cost more than on a wide face at this coverage. Only a metal atom that is added, bare or in a complex, may bond to spectators, and not if one of its ligands is their like. Any other bond to one counts as another species, and so as another step. Whether such a layer would form, or last at a process's temperature, isn't tested here.", "the_layer_alone_in_rev-vdW-DF2": {"copies_by_their_bonds": {"C to 1 Si (×3)": 3}}, "known_errors": ["Against 9 binding energies of H, O and small molecules on Ru, Rh and Ir, derived from measurements, the mean absolute error was 0.33 eV (29% of the mean size) in rev-vdW-DF2, 0.49 (43%) in r²SCAN+rVV10, 0.33 (29%) in optB88-vdW and 0.29 (25%) in RPBE. In rev-vdW-DF2, all of them were too strong. RPBE's error is mostly that of NH₃ and two alkanes, which it binds too weakly or not at all. In rev-vdW-DF2, 7 differences between them of over 0.2 eV (0.61 on average) were 25% off, and 100% had the right sign. So rev-vdW-DF2 missed our pass mark (0.2 eV and 25%, with differences under 50% off and 85% right in sign). Trends between faces are barely tested. No measured case had a halogen, a precursor or a large ligand, or was on Mo or a compound.", "That check is of clean faces. Among spectators only two values were checked, water's binding among O on Ru and CO's barrier to burning among O on Rh (with 0.44 of a layer, against the measured 0.5), and the mean absolute error was 0.18 eV (20% of the mean size) in rev-vdW-DF2, 0.33 (37%) in r²SCAN+rVV10, 0.18 (21%) in optB88-vdW and 0.27 (30%) in RPBE. These are too few for a pass.", "A lower arrangement may exist. A fragment that is no step's reactant has seldom had such a start.", "Of 161 random states and tops on covered faces, a search twice as long from another seed found one lower by over 0.1 eV for 29 (18%), by 1.12 eV at most, and only a higher one for 25. It found one for 1 of the 2 that had none.", "In 14 random cases with no spin in the narrower cells, VASP's r²SCAN+rVV10 gave the saddles' heights over their two ends within 0.008 eV of this program's on average (1.0% of their mean size), and 0.04 eV at worst."], "search": "The learned potential PET-MAD relaxed 56 starts, and then 32 changes to the lowest. The starts brought the free molecule down onto the layer or into a hole in it, or took its poses from the clean face, so a lower form may lie behind a barrier. Another learned potential relaxed the lowest again. DFT relaxed 5 of the proposed structures.", "reaction": "SiHCl3(g) → SiHCl3*", "its_energy_eV": {"covered": {"rev-vdW-DF2": -0.52, "r²SCAN+rVV10": -0.53, "optB88-vdW": -0.69, "RPBE": 0.31, "range": "1.00 eV, 195% of their mean size (0.17 eV without RPBE)", "signs": "differ, but only by RPBE's"}, "clean": {"rev-vdW-DF2": -0.4, "r²SCAN+rVV10": -0.42, "optB88-vdW": -0.5, "RPBE": 0.21}}, "rise_from_the_clean_face_eV": {"rev-vdW-DF2": -0.12, "r²SCAN+rVV10": -0.11, "optB88-vdW": -0.19, "RPBE": 0.11, "range": "0.30 eV, 226% of their mean size (0.08 eV without RPBE)", "signs": "differ, but only by RPBE's"}, "in_rev-vdW-DF2": {"bonded": "no bond to the slab", "bonded_on_the_clean_face": "no bond to the slab", "bonds_to_the_slab_Å": "none, and the nearest contact is 2.57 Å", "own_bonds_Å": {"Cl1–Si2": 2.05, "Si2–H3": 1.48, "Si2–Cl4": 2.06, "Si2–Cl5": 2.05}, "bader_charge_e": -0.06, "bader_charges_e": {"Cl1": -0.74, "Si2": 2.76, "H3": -0.61, "Cl4": -0.73, "Cl5": -0.74}, "work_function_eV": {"the_layer_alone": 3.83, "with_it": 4.02}, "wavenumbers_cm-1": "16 27 32 35 39 58 163 166 234 449 553 556 738 755 2152", "to_the_nearest_spectators_Å": ["Cl5–H(l) 2.98", "Si2–H(l) 3.12", "Cl1–H(l) 3.26"], "structure_Å": "Cl1 0.00 0.00 3.85; Si2 1.66 -1.19 3.63; H3 1.65 -1.80 2.28; Cl4 1.65 -2.63 5.09; Cl5 3.35 -0.05 3.86; H(l) 5.79 1.26 2.75; H(l) 1.39 -4.03 2.36; H(l) -1.43 -2.80 3.01"}, "notes": ["Some of the clean face's values are from a cell of another width."], "run_times": ["a search for a fragment's layers with the learned potential PET-MAD (200 atoms): 2,948 s on 16 vCPUs (AMD EPYC).", "anneals by molecular dynamics, and relaxations with a learned potential, and not DFT (168 atoms): 89 s on one shared H100.", "relaxations with a learned potential, and not DFT, 2 runs (168 to 173 atoms): 2 s each on one shared H100.", "rev-vdW-DF2 relaxation of a slab in our DFT code, 9 runs (168 to 173 atoms): 301 to 1,287 s each on 16 vCPUs (AMD EPYC, Intel Xeon).", "rev-vdW-DF2 single point on a slab in our DFT code, with a search for lower electronic states, 2 runs (168 atoms): 46 to 877 s each on 16 vCPUs (AMD EPYC).", "a search for a fragment's poses with the learned potential PET-MAD (125 atoms): 744 s on 16 vCPUs (Intel Xeon).", "a search for a fragment's poses among spectators with the learned potential PET-MAD (173 atoms): 532 s on 16 vCPUs (AMD EPYC).", "r²SCAN+rVV10 single point on a slab in our DFT code, with a search for lower electronic states, 2 runs (168 to 173 atoms): 303 to 475 s each on 16 vCPUs (AMD EPYC).", "optB88-vdW single point on a slab in our DFT code, with a search for lower electronic states, 2 runs (168 to 173 atoms): 101 to 131 s each on 16 vCPUs (AMD EPYC).", "RPBE single point on a slab in our DFT code, with a search for lower electronic states, 2 runs (168 to 173 atoms): 90 to 120 s each on 16 vCPUs (AMD EPYC).", "a run of our DFT code that needed more memory (173 atoms): 748 s on 16 vCPUs (AMD EPYC).", "rev-vdW-DF2 single point on a slab in our DFT code, with a search for lower electronic states (173 atoms): 294 s on 32 vCPUs (AMD EPYC).", "rev-vdW-DF2 force constants of an adsorbate by finite differences in our DFT code (173 atoms): 896 s on 16 vCPUs (AMD EPYC)."]}